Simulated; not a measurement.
{"formula": "CaMgAgIn", "space_group": "F-43m", "property": "plasma frequency and Fermi velocity", "method": {"name": "r²SCAN", "program": "The DFT code and BoltzTraP2 26.3.1", "known_error": "In our tests on 28 metals, its plasma frequencies missed the measured ones by 13% in the median and were mostly too high, most of all in the magnets Fe and FeSn, at 1.7 and 2.6 times the measured."}, "notes": ["BoltzTraP2 interpolated the bands from 84 irreducible k-points. The sums over the Fermi surface are at 300 K, without spin–orbit coupling. The plasma frequency is Drude's, unscreened. All electrons are taken to have one mean free path λ, which isn't calculated. Correlations that make electrons heavier are left out."], "values": {"plasma_frequency_eV": 5.73, "rms_fermi_velocity_1e5_m_per_s": 7.6, "resistivity_times_mean_free_path_1e-16_ohm_m2": 12.5}, "structure": {"cell": {"a": 7.176}, "sites": [["Ca", "4a", 0, 0, 0], ["Mg", "4b", 0.5, 0.5, 0.5], ["Ag", "4c", 0.25, 0.25, 0.25], ["In", "4d", 0.75, 0.75, 0.75]], "relaxed_in": "r²SCAN", "starting_structure": "a calculated one from the Alexandria database"}, "ground_state": {"method": "r²SCAN", "program": "dft", "energy_above_hull_meV_per_atom": 88, "magnetic_order": "none"}, "notes_on_the_results": {"notes": ["On their own k-mesh, these sums have 0.50 states per eV and atom at the Fermi level."]}, "run_times": {"this_property": ["r²SCAN single point with band energies, 3 runs (4 atoms, 8×8×8 k-mesh): from 8 s (bands at 35 k-points) to 15 s (bands at 320 k-points) on 4 vCPUs, summing to 34 s.", "BoltzTraP2, band interpolation and Boltzmann transport, 2 runs (4 atoms, 4 bands): 7 s (84 irreducible k-points) and 8 s (35 irreducible k-points) on 4 vCPUs (AMD EPYC).", "Together these used 3.3 vCPU-minutes."]}}